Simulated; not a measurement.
{"subject": "Diffusion of one Rh adatom on W(211)", "series": ["Adatoms on W(211), in which the adatom changes", "Rh adatoms on metals' bcc (211) faces, in which the substrate's metal changes"], "substrate": "The cell has W₈₄ and one adatom, in 10.93 × 13.38 Å at 90°, and is 23.1 Å high. It was cut from the bcc crystal (a = 3.154 Å in PBEsol), with close-packed rows along x, and its lowest 36 atoms are held. The clean slab was relaxed in each semilocal method, also from one random shake, which found nothing lower by over 0.02 eV. No other reconstruction was tried, whatever the real face does.", "method": {"PBEsol": "Plane-wave PAW in the DFT code, with a cutoff of 420 eV (the middle of a smooth one), 3 × 3 k-points centred on Γ, Gaussian smearing of 0.15 eV extrapolated to zero, and a dipole correction. Sites and saddles were run without spin, unless a test of each found a lower magnetic state. Each site and saddle is converged to 0.03 eV/Å on DFT's own forces, and each saddle's DFT curvature along its path is negative or nearly zero, unless a doubt says otherwise. Forces had an SCF tolerance of 1e-6 eV an atom, which is looser than the default. Each energy had the default, and the program's search for lower electronic states. In a magnetic slab that search keeps the order of the slab's moments.", "r²SCAN+rVV10": "Converged in the same way at its own lattice constant (+0.2%), with a cutoff of 450 eV. Its points began at PBEsol's, and it had no search of its own for other sites or paths.", "RPBE": "Converged in the same way at its own lattice constant (+1.4%), with a cutoff of 420 eV. PBEsol's points didn't give its barriers, so it had a search of its own, from those paths.", "search": "The learned potential PET-MAD-S v1.6.0 and then PET-OMAD-S v1.0.0, corrected to this case's 39 PBEsol points, proposed the structures. From 9 unlike places it found 1 site and traced 2 paths between sites, and 2 exchanges with one surface atom, of which DFT followed the lowest if it came within about 0.6 eV of the hops. Every energy here is DFT's, but which sites a saddle joins, and the stability of each point in other directions, rest on that corrected potential.", "left_out": "The energies have no zero-point or thermal part, and no spin–orbit coupling. The cell is neutral, and the surface has no defects but those named."}, "known_errors": ["Against 87 measured barriers on flat faces, mostly of metals, r²SCAN+rVV10's median error is 26% (0.08 eV), more often too high than too low, which misses our mark of 20%. Between cases that share an adatom or a substrate and differ by over 0.1 eV, it has the right order in 169 of 186 pairs, with a mean error of 47% of the mean difference. The measurements have errors too, and those of different laboratories sometimes differ severalfold. On the 67 that all three have, the median errors are 25% in r²SCAN+rVV10, 26% in PBEsol and 19% in RPBE.", "Against 26 measured adsorption energies of metal atoms, nearly all on metals, r²SCAN+rVV10's median error is 26% (0.53 eV; always guessing the measured median gives 15%), and it binds too strongly in 21. That misses our mark of 10%.", "A harder search from other starts, begun on another potential, was made for 24 random cases of this sort. It changed none of 31 barriers by over 0.03 eV, and 2 more had a value in only one of the searches. Rearranged structures are only met by chance, and it met one over 0.1 eV below the usual search's lowest in 1 of those cases. In one its lowest site was 1.6 eV (20%) higher.", "In 15 random cases on flat metals, two more layers with a finer k-mesh and more vacuum changed barriers by a mean of 0.01 eV (2% of their mean size) and at most 0.03 eV, and adsorption energies by a mean of 0.04 eV (1% or less of their mean size) and at most 0.14 eV. In 1 case the larger cell gave no barrier. In one more the two cells' lowest sites were unlike structures, 2.8 eV apart.", "In 11 random cases on flat metals, a wider cell changed barriers by a mean of 0.01 eV (3% of their mean size) and at most 0.07 eV, and adsorption energies by a mean of 0.04 eV (1% of their mean size) and at most 0.11 eV. In one more the two cells' lowest sites were unlike structures, 1.1 eV apart."], "meanings": "An adsorption energy is from the clean slab and the free atom, and is negative where the atom binds. A barrier for hopping is the highest saddle on the lowest route that was found from the adatom's lowest site to a copy of it, less that site's energy. A structure counts as rearranged, and not as a site, if an atom of the slab has left its place, or if the adatom lies over 2 Å below where it would touch the slab from above (by covalent radii). In an exchange the adatom takes a surface atom's place, and that atom becomes the adatom. Its barrier also counts from the lowest site.", "doubts": ["Some of these results are doubtful; see the notes after them."], "energies_eV": {"barrier for hopping, in the easiest direction": {"PBEsol": 0.525, "r²SCAN+rVV10": 0.54, "RPBE": 0.46}, "barrier for hopping, in any other direction": {"PBEsol": 1.591, "r²SCAN+rVV10": 1.515, "RPBE": 1.249}, "barrier for exchange with a surface atom": {"PBEsol": 1.937, "r²SCAN+rVV10": 2.036, "RPBE": 1.861}, "adsorption energy": {"PBEsol": -7.305, "r²SCAN+rVV10": -6.454, "RPBE": -5.818}, "energy after an exchange, from the adatom's lowest site": {"PBEsol": 0.977}}, "agreement_between_methods": ["The barrier for hopping spans 0.080 eV among these 3 methods, or 16% of their mean size.", "The adsorption energy spans 1.487 eV among these 3 methods, or 23% of their mean size.", "Of the easiest hop and exchange, the easiest hop is lower in PBEsol, r²SCAN+rVV10 and RPBE.", "They agree on the sign of each energy that more than one of them gives."], "rates_per_second": {"about": "At 25, 100, 250 and 400 °C, for crossing one copy of that saddle from the site that its barrier counts from, by transition-state theory with no tunnelling or recrossing. Every method takes PBEsol's prefactors, which treat the adatom alone, on a held slab, as a quantum harmonic oscillator. The prefactors haven't been checked against measurements, and an error of 0.1 eV in a barrier changes a rate 49-fold at 25 °C and 5.6-fold at 400 °C.", "hopping, in the easiest direction": {"prefactor": "2.0e12, 2.0e12, 2.0e12, 2.0e12 (from vibrations of 2.2, 2.5 and 5.3 THz at the site, and 2.8 and 5.4 THz across the saddle)", "PBEsol": "2.6e3, 1.6e5, 1.7e7, 2.3e8", "r²SCAN+rVV10": "1.5e3, 1.0e5, 1.2e7, 1.8e8", "RPBE": "3.3e4, 1.2e6, 7.3e7, 7.1e8", "fastest_over_slowest": "23, 12, 5.9, 4"}, "hopping, in any other direction": {"prefactor": "1.4e12, 1.4e12, 1.4e12, 1.4e12 (from vibrations of 2.2, 2.5 and 5.3 THz at the site, and 3.2 and 6.6 THz across the saddle)", "PBEsol": "1.8e-15, 4.5e-10, 6.5e-4, 1.7e0", "r²SCAN+rVV10": "3.4e-14, 4.8e-9, 3.5e-3, 6.3e0", "RPBE": "1.1e-9, 1.9e-5, 1.3e0, 6.2e2", "fastest_over_slowest": "6.0e5, 4.2e4, 2.0e3, 3.6e2"}, "exchange with a surface atom": {"prefactor": "2.0e12, 2.0e12, 2.0e12, 2.0e12 (assumed to be that for hopping in the easiest direction, so these rates may be tenfold off or more)", "PBEsol": "3.6e-21, 1.4e-14, 4.3e-7, 6.2e-3", "r²SCAN+rVV10": "7.6e-23, 6.3e-16, 4.8e-8, 1.1e-3", "RPBE": "6.9e-20, 1.4e-13, 2.3e-6, 2.3e-2", "fastest_over_slowest": "9.1e2, 2.3e2, 49, 20"}}, "routes_in_PBEsol": {"barrier for hopping, in the easiest direction": "The route runs along the close-packed rows. On the corrected potential the route has 1 move, of 2.7 Å, and advances by (-2.7, 0.0) Å.", "barrier for hopping, in any other direction": "The route runs across the close-packed rows. On the corrected potential the route has 1 move, of 4.5 Å, and advances by (0.0, 4.5) Å.", "barrier for exchange with a surface atom": "On the corrected potential the W atom that is pushed out ends 5.2 Å from where the adatom was, across the close-packed rows."}, "sites_and_saddles_in_PBEsol": {"lowest site": {"nearest_neighbours_A": "1 W at 2.47, 2 W at 2.63, 1 W at 2.89", "height_over_the_clean_slab's_outermost_atom_A": 1.14, "most_displaced_atom_of_the_slab": "W, by 0.08 Å", "adatom's_Bader_charge_e": -0.66, "adatom's_Hirshfeld_moment_muB": 0.0, "change_in_the_work_function_eV": 0.01, "atoms_around_the_adatom_A": "Rh 0.00 0.00 0.00; W 0.92 0.00 -2.30; W -0.88 2.21 -1.11; W -0.88 -2.22 -1.11; W -1.86 0.00 -2.22; W 1.85 2.18 -1.12; W 1.85 -2.18 -1.12; W -0.06 2.23 -3.53; W -0.06 -2.23 -3.53"}, "saddle of the hop in the easiest direction": {"energy_over_the_lowest_site_eV": 0.525, "nearest_neighbours_A": "1 W at 2.52, 2 W at 2.57", "height_over_the_clean_slab's_outermost_atom_A": 1.27, "most_displaced_atom_of_the_slab": "W, by 0.10 Å", "adatom's_Bader_charge_e": -0.58, "adatom's_Hirshfeld_moment_muB": 0.0, "change_in_the_work_function_eV": 0.01, "adatom's_rough_share_of_the_motion_along_the_path": 0.96, "atoms_around_the_adatom_A": "Rh 0.00 0.00 0.00; W -0.52 0.00 -2.46; W 0.51 -2.18 -1.25; W 0.50 2.18 -1.25; W 2.25 0.00 -2.36; W -2.21 -2.20 -1.24; W -2.21 2.20 -1.24; W -3.22 0.00 -2.36; W 3.21 -2.23 -1.26; W 3.21 2.23 -1.26"}, "saddle of the hop in another direction": {"energy_over_the_lowest_site_eV": 1.591, "nearest_neighbours_A": "1 W at 2.38, 1 W at 2.39", "height_over_the_clean_slab's_outermost_atom_A": 1.98, "most_displaced_atom_of_the_slab": "W, by 0.06 Å", "adatom's_Bader_charge_e": -0.54, "adatom's_Hirshfeld_moment_muB": 0.0, "change_in_the_work_function_eV": -0.05, "adatom's_rough_share_of_the_motion_along_the_path": 0.97, "atoms_around_the_adatom_A": "Rh 0.00 0.00 0.00; W 1.38 0.00 -1.94; W -1.42 0.00 -1.92; W 0.34 2.22 -3.07; W 0.34 -2.23 -3.08; W -0.57 0.00 -4.38"}, "saddle of the exchange": {"energy_over_the_lowest_site_eV": 1.937, "nearest_neighbours_A": "1 W at 2.46, 1 W at 2.50, 1 W at 2.55, 1 W at 2.89", "height_over_the_clean_slab's_outermost_atom_A": 0.78, "most_displaced_atom_of_the_slab": "W, by 1.25 Å, with its neighbours 1 W at 2.45, 1 Rh at 2.46, 1 W at 2.55, 1 W at 2.81 Å", "adatom's_Bader_charge_e": -0.7, "adatom's_Hirshfeld_moment_muB": 0.0, "change_in_the_work_function_eV": 0.0, "adatom's_rough_share_of_the_motion_along_the_path": 0.42, "atoms_around_the_adatom_A": "Rh 0.00 0.00 0.00; W -0.07 -2.45 -0.23; W -1.37 0.89 -1.89; W 1.46 0.89 -1.90; W 2.45 -1.31 -0.77; W -0.32 3.08 -0.77; W -2.90 -1.36 -0.81; W 0.46 -1.38 -3.10; W 2.40 3.10 -0.78; W -2.24 -1.35 -3.21"}, "end of the exchange": {"energy_over_the_lowest_site_eV": 0.977, "nearest_neighbours_A": "1 W at 2.56, 1 W at 2.68, 1 W at 2.69, 1 W at 2.75, 1 W at 2.76, 1 W at 3.00, 1 W at 3.02, 1 W at 3.03, 1 W at 3.05", "height_over_the_clean_slab's_outermost_atom_A": -0.01, "most_displaced_atom_of_the_slab": "W, by 3.03 Å, with its neighbours 1 W at 2.42, 1 W at 2.61, 1 W at 2.65 Å", "place": "in the place of the atom that it pushed out", "adatom's_Bader_charge_e": -0.74, "adatom's_Hirshfeld_moment_muB": 0.0, "change_in_the_work_function_eV": -0.05, "atoms_around_the_adatom_A": "Rh 0.00 0.00 0.00; W 0.84 0.04 -2.42; W -0.94 -2.21 -1.19; W -1.00 2.26 -1.05; W 2.75 0.04 0.02; W -2.76 0.01 0.05; W -1.74 -2.19 1.10; W 1.77 -2.18 -1.10; W 1.73 2.24 -1.08; W -1.91 0.04 -2.38"}}, "in_the_other_searches": {"RPBE": {"lowest site": {"nearest_neighbours_A": "1 W at 2.52, 2 W at 2.68, 1 W at 2.96", "size_of_the_adatom's_moment_muB": 0.0}, "saddle of the easiest hop": {"nearest_neighbours_A": "1 W at 2.57, 2 W at 2.61", "size_of_the_adatom's_moment_muB": 0.0}}}, "clean_surface": {"work_function_eV": {"PBEsol": 4.35, "r²SCAN+rVV10": 4.4, "RPBE": 4.12}, "top_layer's_d_band_centre_from_the_Fermi_level_eV": {"PBEsol": {"W": -0.02}}, "largest_Hirshfeld_moment_of_an_atom_muB": {"PBEsol": 0.0, "r²SCAN+rVV10": 0.44, "RPBE": 0.0}}, "free_atom": {"moment_muB": {"PBEsol": 3.0, "r²SCAN+rVV10": 3.0, "RPBE": 3.0}}, "notes_on_the_results": {"doubts": ["For the lowest site, saddle of the hop in the easiest direction, saddle of the hop in another direction, saddle of the exchange and clean slab, the program warned in r²SCAN+rVV10 that it couldn't confirm the electronic state as the lowest.", "The clean slab is magnetic in r²SCAN+rVV10 (up to 0.44 μB on an atom), but not in PBEsol and RPBE. That magnetism may be an error of the functional, which its values then carry."]}, "run_times": ["r²SCAN+rVV10 relaxation of a bulk metal in the DFT code (1 atoms): 9 s on 8 vCPUs (AMD EPYC).", "r²SCAN+rVV10 relaxation of a clean slab (84 atoms): 4,214 s on 16 vCPUs (AMD EPYC).", "PBEsol relaxation of a bulk metal in the DFT code (1 atoms): 8 s on 8 vCPUs (AMD EPYC).", "PBEsol relaxation of a clean slab, 2 runs (84 atoms): 179 to 301 s each on 16 vCPUs (AMD EPYC).", "search for sites and paths on the learned potential PET-MAD-S v1.6.0 (85 atoms): 196 s on 8 vCPUs (AMD EPYC).", "PBEsol single points that steer the search in the DFT code, 6 runs (85 atoms): 111 to 432 s each on 16 vCPUs (AMD EPYC, AMD EPYC 9755, Intel Xeon 6975P-C).", "search for sites and paths on the learned potential PET-OMAD-S v1.0.0, corrected to the DFT points so far, 14 runs (85 atoms): 100 to 373 s each on 8 vCPUs (AMD EPYC, Intel Xeon).", "PBEsol points that settle a minimum, and its search for lower states, in the DFT code, 3 runs (85 atoms): 515 to 1,254 s each on 16 vCPUs (Intel Xeon, Intel Xeon 6975P-C).", "PBEsol points that settle a saddle, and its search for lower states, in the DFT code, 4 runs (85 atoms): 500 to 1,366 s each on 16 vCPUs (AMD EPYC, AMD EPYC 9755, Intel Xeon).", "PBEsol single point of a clean slab, with the search for lower states, in the DFT code (84 atoms): 324 s on 16 vCPUs (AMD EPYC).", "PBEsol states of a free atom in the DFT code (1 atoms): 15 s on 8 vCPUs (AMD EPYC).", "PBEsol single points for the adatom's vibrations in the DFT code, 3 runs (85 atoms): 212 to 531 s each on 16 vCPUs (AMD EPYC, Intel Xeon).", "r²SCAN+rVV10 single point of a clean slab, with the search for lower states, in the DFT code (84 atoms): 3,521 s on 16 vCPUs (AMD EPYC).", "r²SCAN+rVV10 states of a free atom in the DFT code (1 atoms): 35 s on 8 vCPUs (AMD EPYC).", "r²SCAN+rVV10 points that settle a minimum, and its search for lower states, in the DFT code (85 atoms): 6,038 s on 16 vCPUs (Intel Xeon).", "r²SCAN+rVV10 points that settle a saddle, and its search for lower states, in the DFT code, 3 runs (85 atoms): 7,273 to 12,962 s each on 16 vCPUs (AMD EPYC 9755, Intel Xeon 6975P-C).", "RPBE relaxation of a bulk metal in the DFT code (1 atoms): 7 s on 8 vCPUs (AMD EPYC).", "RPBE relaxation of a clean slab, 2 runs (84 atoms): 270 to 388 s each on 16 vCPUs (AMD EPYC).", "RPBE single point of a clean slab, with the search for lower states, in the DFT code (84 atoms): 469 s on 16 vCPUs (AMD EPYC).", "RPBE states of a free atom in the DFT code (1 atoms): 13 s on 8 vCPUs (AMD EPYC).", "RPBE points that settle a minimum, and its search for lower states, in the DFT code (85 atoms): 509 s on 16 vCPUs (AMD EPYC).", "RPBE points that settle a saddle, and its search for lower states, in the DFT code, 3 runs (85 atoms): 1,045 to 1,577 s each on 16 vCPUs (Intel Xeon, Intel Xeon 6975P-C, Intel Xeon Platinum 8488C).", "PBEsol points that settle a saddle, and its search for lower states, in the DFT code (85 atoms): 48 s on one H100.", "r²SCAN+rVV10 points that settle a saddle, and its search for lower states, in the DFT code (85 atoms): 159 s on one H100.", "RPBE points that settle a saddle, and its search for lower states, in the DFT code, 4 runs (85 atoms): 41 to 105 s each on one H100.", "RPBE single points that steer the search in the DFT code, 2 runs (85 atoms): 9 to 20 s each on one H100.", "RPBE points that settle a minimum, and its search for lower states, in the DFT code, 2 runs (85 atoms): 36 to 60 s each on one H100."]}